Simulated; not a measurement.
{"property": "binding of a point defect to a dislocation", "host": "SiC", "host_structure": "zinc-blende", "dislocation": "Lomer edge dislocation", "burgers_vector": "1/2⟨110⟩, 3.08 Å long", "line": "⟨110⟩", "glide_plane": "{001}", "core": "Si core", "form": "5/7 ring (rings as seen along the line)", "defect": "Ge in place of Si", "series": ["Substitutes for Si, and its vacancy, at the Lomer edge dislocation (Si core) in 3C-SiC, by defect", "Ge in place of Si at the dislocations of 3C-SiC, by dislocation"], "definition": "The defect's energy in the perfect crystal less that at its best place found at the core, each over the same cell without it, so that a positive value means attraction. The defect is defined by the atoms added and removed, and may take any shape. The main value has the Fermi level at the middle of each method's own gap, and on each side the charge that HSE06 makes stable there, among those found. The cores' own bands keep their filling.", "cell": "A periodic cell of 560 atoms, 12.3 Å long along the line, has two straight dislocations of opposite sign. Each lies 15 Å from the nearest other, and the cell was strained to cancel its mean stress, except along the line. The two cores are chemically unlike. One dislocation takes the defect.", "method": "Plane-wave PAW DFT in our DFT code, at 0 K, with no vibrations or spin–orbit coupling. Every run has a cutoff of 330 eV (the middle of its fade, and below the program's default for many elements) and Gaussian smearing of 0.01 eV. r²SCAN relaxed the structures, at its own lattice. The values in HSE06 and a dielectric-dependent r²SCAN hybrid (15.3% exact exchange, which is 1/ε∞ in r²SCAN) are single points on those. Each supercell's energy follows our DFT code's search for lower electronic states, magnetic ones included. The reference is a perfect supercell of 576 atoms with the same length along the line. Forces are under 0.02 eV/Å, at the k-point (¼, ¼, ¼). Charged cells have Kumagai and Oba's correction, with r²SCAN's static permittivity (a mean of 9.8), and the two cells are aligned by the potential at the atoms farthest from the cores. A charge counts only where our own test finds its carriers bound to the defect, and not spread through the cell or along a core. A carrier that only a hybrid's own relaxation would trap is missed.", "search": "At the core the learned potential PET-MAD made 53 relaxations, from unlike sites and from random leaps. At each charge of the main search another learned potential relaxed 30 starts. DFT relaxed 12 structures: the lowest of those and some sites picked for their strain or bonding, and at other charges its own lowest and some with a bond opened. The perfect crystal was searched likewise, with 3 in DFT.", "known_errors": "This kind of calculation missed its small check against measurements. In Si, r²SCAN binds neutral O 44% and neutral B 90% more strongly than measured, and neutral Au 53% more weakly, though measurements average over sites. A weaker check of sites, mostly against images of nitride alloys, passed with 9 of 10: in eight cases in GaN, AlN and diamond (four from one experiment) r²SCAN puts the solute on the observed side of the core, as its size alone would, and in GaN it picks the dislocation that gathers more Al, but not the one that gathers more Mg. Binding energies in other hosts, and the charge levels, are unchecked. In 15 repeats, a cell with 1.8 times the atoms changed r²SCAN's binding by 0.025 eV (3%) on average, and by up to 0.08 eV (20%) for a charged dopant in GaAs. In 5, a longer line changed it by 0.016 eV (1%) on average. In 29 random cases, two searches from different seeds, one twice as wide and neither with exchanges of atoms, gave main values within 0.05 eV in 25. For a vacancy and an interstitial in SiC they differed by 0.6 and 0.7 eV (19 and 66%). In 6 cases the energy at some charge differed by over 0.1 eV, so the other charges and the levels are less sure. On 67 bindings in 14 semiconductors, r²SCAN in VASP differed by 0.024 eV (2%) on average, and at most by 0.18 eV (43%), for Cu in InP. That leaves out five in which VASP ended in another spin state, and those in which it gave no value. In 58 tests of r²SCAN, PBEsol and RPBE on small cells, these settings gave forces within 0.5% of those at 600 eV with the default cores.", "doubts": ["Some of these results are doubtful; see the notes after them."], "charge": {"at_the_core": 0, "in_the_perfect_crystal": 0}, "binding_energy_eV": {"r²SCAN": 0.44, "HSE06": 0.44, "dielectric-dependent r²SCAN hybrid": 0.44}, "agreement": "All find attraction. They span 0.00 eV, or 0% of their mean size.", "by_charge": {"+2": {"r²SCAN at the core": "leaves holes in a band", "r²SCAN in the perfect crystal": "leaves holes in a band"}, "0": {"r²SCAN at the core": "4 C at 2.01–2.07 Å, 0.0 μB", "r²SCAN in the perfect crystal": "4 C at 1.96 Å, 0.0 μB", "binding_eV": {"r²SCAN": 0.44, "HSE06": 0.44}}, "−2": {"r²SCAN at the core": "leaves electrons in a band", "r²SCAN in the perfect crystal": "leaves electrons in a band"}}, "charge_levels": {"about": "Transitions between the charges that count, in eV above the perfect crystal's valence edge, so with no shallow, hydrogen-like ones. HSE06 has only the charges that r²SCAN makes stable in or near its gap, at the core or in the crystal. The core's are given only within the window in which the clean core stays neutral, as judged by the clean array's bands and by opening a bond to trap two carriers.", "r²SCAN": {"crystal's_gap": 1.72, "in_the_perfect_crystal": "none found", "window": [0.34, 1.66], "at_the_core": "none found", "binding_eV_with_the_Fermi_level_at_the_window's_ends": [0.44, 0.44]}, "HSE06": {"crystal's_gap": 2.23, "in_the_perfect_crystal": "none found", "window": [0.34, 2.18], "at_the_core": "none found", "binding_eV_with_the_Fermi_level_at_the_window's_ends": [0.44, 0.44]}}, "by_place": {"about": "r²SCAN's binding at each unlike place that it relaxed, with the charge 0 there and in the perfect crystal. ", "columns": ["x from the core's middle (Å)", "y", "the clean site's volume (% over the crystal's)", "nearest atoms", "binding (eV)"], "rows": [[0.0, 2.4, 12.6, "4 C at 2.01–2.07 Å", 0.44], [-1.9, 0.3, 14.5, "4 C at 1.98–2.24 Å", 0.41], [-3.3, 2.6, 5.4, "4 C at 1.97–2.04 Å", 0.19], [-1.1, -2.2, 13.5, "3 C + 1 Si at 1.89–2.30 Å", 0.16], [-7.8, 4.9, 0.0, "4 C at 1.93–1.98 Å", 0.0, "between the dislocations"], [0.0, -4.4, -11.1, "4 C at 1.88–1.90 Å", -0.5]]}, "structures_in_r²SCAN": {"about": "Of the main states. Atoms are given in Å from the guest, with z along the line, and at the core y normal to {001}. The crystal's nearest neighbours are 1.89 Å apart. A Löwdin charge depends on its basis, and suits only a comparison of the two places.", "clean_core": {"period_ang": 3.08, "in_6.16_ang_of_line": {"rings_of_3_4_5_or_7_atoms": {"5": 4, "7": 4}, "atoms_without_their_four_usual_neighbours": {"Si bonded to 3 C and 1 Si": 4}}, "shortest_and_longest_bonds_ang": {"Si–C": [1.8, 2.18], "Si–Si": [2.3, 2.3]}, "least_and_greatest_bond_angle_deg": [97, 129]}, "at_the_core": {"ang_from_the_core's_middle": 2.4, "side": "away from the extra half-plane (stretched)", "clean_site's_Voronoi_volume_percent_over_the_crystal's": 12.6, "clean_site's_neighbours": {"C": 4}, "electron's_potential_energy_at_the_clean_site_over_the_far_atoms'_eV": -0.27, "nearest_atoms": "4 C at 2.01–2.07 Å", "ang_off_its_site": 0.0, "host_atoms_that_moved_over_0.3_bonds": 0, "Lowdin_charge_e": 0.79, "moment_added_to_the_cell_muB": 0.0, "atoms": ["Ge 0.00 0.00 0.00", "C 0.00 -1.23 1.60", "C 0.00 -1.23 -1.60", "C 1.65 1.25 0.00", "C -1.65 1.25 0.00", "Si 0.00 -0.01 3.09", "Si 0.00 -0.01 -3.09", "Si -1.58 2.38 -1.55", "Si 1.58 2.38 1.54", "Si -1.58 2.38 1.55", "Si 1.58 2.38 -1.55", "Si -1.95 -2.15 -1.55", "Si -1.95 -2.15 1.55", "Si 1.95 -2.15 -1.55", "Si 1.95 -2.15 1.55", "Si -3.29 0.19 0.00", "Si 3.29 0.19 0.00"]}, "in_the_perfect_crystal": {"nearest_atoms": "4 C at 1.96 Å", "ang_off_its_site": 0.0, "host_atoms_that_moved_over_0.3_bonds": 0, "Lowdin_charge_e": 0.88, "moment_added_to_the_cell_muB": 0.0, "relaxation_volume_from_the_cell's_pressure_ang3": 3.0, "atoms": ["Ge 0.00 0.00 0.00", "C 0.92 -0.65 1.60", "C 0.92 -0.65 -1.60", "C -1.84 -0.65 0.00", "C 0.00 1.96 0.00", "Si 0.00 0.00 3.09", "Si 0.00 0.00 -3.09", "Si 1.79 2.53 0.00", "Si -1.79 -2.53 0.00", "Si 0.90 -2.53 1.55", "Si 2.68 0.00 1.55", "Si -0.89 2.53 1.55", "Si -2.68 0.00 1.55", "Si -0.89 2.53 -1.55", "Si 2.68 0.00 -1.55", "Si -2.68 0.00 -1.55", "Si 0.90 -2.53 -1.55"]}}, "notes_on_the_results": {"doubts": ["So whatever happens over about 5 Å from a core may owe more to the cell than to a lone dislocation."]}, "run_times": ["r²SCAN relaxation of the host alone in the dipole's cell, with a search for lower electronic states, in our DFT code (560 atoms): 261 s on 16 vCPUs (AMD EPYC).", "a search of a defect's sites and shapes, with the learned potential PET-MAD, 2 runs (560 to 576 atoms): 180 to 233 s each on 16 vCPUs (AMD EPYC, Intel Xeon).", "r²SCAN relaxation of the defect in the dipole's cell, with a search for lower electronic states, in our DFT code, 12 runs (560 atoms): 18 to 24 s each on one H100.", "relaxations with a learned potential, and not DFT, 6 runs (560 to 576 atoms): 5 to 9 s each on one shared H100.", "HSE06 single point of the defect in the dipole's cell, with a search for lower electronic states, in our DFT code (560 atoms): 29 s on one H100.", "HSE06 single point of the host alone in the dipole's cell, with a search for lower electronic states, in our DFT code (560 atoms): 32 s on one H100.", "r²SCAN relaxation of carriers that the clean core traps, in the dipole's cell, with a search for lower electronic states, in our DFT code, 2 runs (560 atoms): 277 to 365 s each on 16 vCPUs (AMD EPYC).", "dielectric-dependent r²SCAN hybrid single point of the defect in the dipole's cell, with a search for lower electronic states, in our DFT code (560 atoms): 39 s on one H100.", "dielectric-dependent r²SCAN hybrid single point of the host alone in the dipole's cell, with a search for lower electronic states, in our DFT code (560 atoms): 39 s on one H200.", "r²SCAN relaxation of the host alone in the perfect supercell, with a search for lower electronic states, in our DFT code (576 atoms): 245 s on 16 vCPUs (AMD EPYC).", "r²SCAN relaxation of the defect in the perfect supercell, with a search for lower electronic states, in our DFT code, 3 runs (576 atoms): 18 to 27 s each on one H100.", "HSE06 single point of the defect in the perfect supercell, with a search for lower electronic states, in our DFT code (576 atoms): 30 s on one H100.", "HSE06 single point of the host alone in the perfect supercell, with a search for lower electronic states, in our DFT code (576 atoms): 29 s on one H200.", "dielectric-dependent r²SCAN hybrid single point of the defect in the perfect supercell, with a search for lower electronic states, in our DFT code (576 atoms): 40 s on one H100.", "dielectric-dependent r²SCAN hybrid single point of the host alone in the perfect supercell, with a search for lower electronic states, in our DFT code (576 atoms): 36 s on one H200."]}